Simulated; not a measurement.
{"formula": "TlTiVCl6", "space_group": "C2/c", "property": "effective masses", "method": {"name": "r²SCAN+U+rVV10 without spin–orbit coupling or phonons, as the bare bands' conductivity masses, averaged over each edge's carriers at 300 K", "program": "The DFT code and BoltzTraP2 26.3.1"}, "notes": ["A carrier's mass is the harmonic mean over directions.", "The distance to the next band is the least at one k-point, among the states within 0.1 eV of the edge.", "The moments are held in their order, which a real crystal may have lost at 300 K. Another order, even of nearly the same energy, can halve or double a heavy mass.", "Values are capped at 50 mₑ. A heavier mass is only rough, and the interpolation's noise can make it far too light.", "These masses can depend strongly on the U, and with the same U two codes differed by a quarter in one of our tests. Real carriers in such a crystal may hop as small polarons, which are left out.", "The remaining notes are on the crystal's structure and ground state.", "The crystal's structure is within 0.1 Å of space group P-31c.", "In our tests on five chlorides and bromides, the gap in r²SCAN with a U was up to 1.5 eV too narrow.", "r²SCAN+U+rVV10 can choose the wrong magnetic order, or give one to a crystal that really has none.", "With a U, an order of the d orbitals can distort a crystal far more than it really does."], "caution": "Some of these results are doubtful; see the notes after them.", "structure": {"cell": {"a": 6.391, "b": 11.062, "c": 13.928, "beta": 90.04}, "sites": [["Tl", "4a", 0, 0, 0], ["Ti", "4e", 0, 0.3342, 0.25], ["V", "4e", 0, 0.6686, 0.25], ["Cl", "8f", 0.1322, 0.4985, 0.35], ["Cl", "8f", 0.1786, 0.1865, 0.3497], ["Cl", "8f", 0.188, 0.1831, 0.8517]], "relaxed_in": "r²SCAN+U+rVV10 (U = 1.4 eV on Ti and 1 eV on V)", "starting_structure": "a calculated one from the Alexandria database"}, "values": {"electron_mass_mₑ": 18, "electron_masses_by_direction_mₑ": {"at 6° from [101]": 7.9, "at 31° from a": 24, "along b": "over 50"}, "electron_density_of_states_mass_mₑ": 11, "effective_density_of_conduction_states_at_300_K_per_cm3": 8.6e+20, "distance_to_the_next_conduction_band_of_its_spin_eV": 0.0, "hole_mass_mₑ": 25, "hole_masses_by_direction_mₑ": {"at 5° from [101]": 11, "at 29° from a": 32, "along b": "over 50"}, "hole_density_of_states_mass_mₑ": 12, "effective_density_of_valence_states_at_300_K_per_cm3": 9.9e+20, "distance_to_the_next_valence_band_of_its_spin_eV": 0.0}, "ground_state": {"method": "r²SCAN+U+rVV10", "program": "dft", "energy_above_hull_meV_per_atom": 28, "magnetic_order": "antiferromagnetic"}, "notes_on_the_results": {"notes": ["Electrons: 7.94 mₑ at 6° from [101], 24.5 at 31° from a and 380 along b, with a harmonic mean of 17.7. Their density-of-states mass, with all bands and valleys, is 10.5 mₑ. At the edge's own wavevector, the next band of its spin lies 0.08 eV higher. Among the states within 0.1 eV of the edge, that vertical distance falls to zero.", "Holes: 11.4 mₑ at 5° from [101], 32.2 at 29° from a and 670 along b, with a harmonic mean of 25.0. Their density-of-states mass, with all bands and valleys, is 11.6 mₑ. At the edge's own wavevector, the next band of its spin lies 0.06 eV lower. Among the states within 0.1 eV of the edge, that vertical distance falls to zero.", "The gap of these bands, 1.23 eV, is well under HSE06's, 2.23, but HSE06 can overstate the gaps of such compounds, so either may be the nearer.", "The magnetic cell is twice as large as the crystal's primitive cell. That folds the bands, so the next band can be the same one, brought from another wavevector.", "A check of the slopes at some points suggests that the interpolation makes the electrons about 8% too heavy.", "The remaining notes are on the crystal's structure and ground state.", "The crystal's relaxation began in space group P-31c with 18 atoms in the primitive cell, and didn't keep that symmetry."], "on_the_method": {"known_error": "We have no test on magnets or on bands as narrow as its electrons' and holes', whose masses depend strongly on the functional and the U, and whose real carriers often hop as small polarons."}}, "run_times": {"this_property": ["r²SCAN+U+rVV10 single point with band energies, 6 runs (36 atoms, 48 k-points, spin-polarised): from 41 s (bands at 1 k-point) to 13 min (bands at 320 k-points) on 16 vCPUs (Intel Xeon), summing to 24 min.", "BoltzTraP2, band interpolation and Boltzmann transport (36 atoms, 20 bands, 149 irreducible k-points): 3 s on 4 vCPUs (AMD EPYC).", "Together these used 6.4 vCPU-hours."]}}